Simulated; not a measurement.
{"formula": "LaCu3Rh4O12", "space_group": "Im-3", "property": "refractive index and optical absorption", "method": {"name": "r²SCAN by independent particles, moved to HSE06's gap, without excitons, local fields, phonons or spin–orbit coupling", "program": "dft"}, "notes": ["The remaining notes are on the crystal's structure and ground state.", "r²SCAN puts Cu's and Ag's filled d levels too high, so such a compound's gap is typically 0.8 to 1.5 eV too narrow, and can close."], "caution": "Some of these results are doubtful; see the notes after them.", "structure": {"cell": {"a": 7.447}, "sites": [["La", "2a", 0, 0, 0], ["Cu", "6b", 0, 0.5, 0.5], ["Rh", "8c", 0.25, 0.25, 0.25], ["O", "24g", 0, 0.1667, 0.3114]], "relaxed_in": "r²SCAN", "starting_structure": "a calculated one from the Alexandria database"}, "values": {"refractive_index_at_589_nm": null, "onset_of_direct_absorption_at_1_per_μm_eV": null}, "ground_state": {"method": "r²SCAN", "program": "dft", "energy_above_hull_meV_per_atom": 0, "magnetic_order": "none"}, "notes_on_the_results": {"notes": ["The unshifted direct gap is under 0.15 eV. The dipoles grow as one over that gap, and a shift doesn't shrink them, so the absorption near the edge can be far too high. So none of the figures in these notes is given as a value.", "Optical spectrum by independent particles, in the DFT code with r²SCAN, without excitons, local fields, phonons or spin–orbit coupling. Every transition is moved up by 1.19 eV, which makes the least direct gap 1.29 eV, as in HSE06. That is also its band gap, to within 0.02 eV.", "The transition across r²SCAN's least direct gap, at Γ, is forbidden or nearly so: its Kane energy 2|p|²/m is under 0.01 eV. No transition at that point up to 3.0 eV higher has a mean Kane energy of 1 eV.", "Averaged over polarisations, absorption reaches 1 per μm (10⁴ cm⁻¹) at 1.31 eV, which is 0.04 eV above the band gap of 1.28 eV, and 10 per μm at 1.40 eV. At 589 nm (2.10 eV) it is 33 per μm.", "Up to 8 eV, the mean ε₂ has 5 peaks, of which the lowest in energy and the most prominent are 38 at 1.6 eV, 11 at 2.8 eV, 8.9 at 4.3 eV and 9.3 at 5.1 eV.", "With the ions held, the mean permittivity is 15.33 in the static limit, for a long-wave index of 3.92. At 589 nm the refractive index is 2.10. That photon's energy lies above the direct gap, so the index there is the real part of a complex one, and can change fast with the wavelength. The index rises by 0.8260 from 656 to 486 nm, for an Abbe number of 1.3, which doesn't count, since the crystal absorbs at or near those wavelengths.", "Sunlight (AM1.5G) offers 36.5 mA/cm² above the band gap of 1.28 eV, of which a film 500 nm thick on a mirror, with no reflection at its front, absorbs 35.6. With only the radiative loss of a perfect absorber with that gap, the film's efficiency would be 32.1%.", "The shift exceeds the gap that it corrects, so the strength of the absorption near the edge is uncertain. r²SCAN misplaces the f levels of La, so the transitions from or to them are unreliable."], "on_the_method": {"known_error": "Our tests don't cover a spectrum that fails its checks."}}, "run_times": {"this_property": ["HSE06 single point with band energies (20 atoms, 5×5×5 k-mesh, bands at 4 k-points): 74 s on 16 vCPUs (AMD EPYC).", "r²SCAN single point with independent-particle optics, 2 runs (20 atoms, 256 k-points): 21 s (1 k-point for the optics, 55 empty bands) and 8.4 min (82 empty bands) on 4 vCPUs (AMD EPYC).", "Together these used 55 vCPU-minutes."]}}